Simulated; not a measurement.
{"formula": "La5Co2Zn", "space_group": "I4/mcm", "property": "magnetic ground state among collinear orders", "method": {"name": "r²SCAN", "program": "dft", "known_error": "On metals of V to Ni other than oxides and halides in our tests, it told rightly whether a magnet has a net moment or is an antiferromagnet in 82 of 96, made strong magnets' net moments 14% too large on average, and gave moments to 13 of 22 that have no magnetic order. Its competing phases and elements may have used any of our builds. Put on one zero, their energies agreed within 0.13 meV per atom in nine of ten, but about one magnetic run in fifty ended in another state."}, "notes": ["The moments are spins alone, and a site's is that within a sphere whose radius is about 0.4 of its atom's shortest bond.", "A label such as La2 counts that element's sites, in the structure's order.", "r²SCAN puts the magnetic metals Cr, Fe and Co too low in energy beside many of their compounds, so one that has been made can seem unstable, most of all where that element is among its competing phases.", "Plain r²SCAN's moments in the antiferromagnetic metals that we tested were about right where the measured ones are large, but 1 to 2 μB too high where those are about 2 μB or less. Plain r²SCAN also gives moments, small or large, to many metals that have no magnetic order."], "caution": "Some of these results are doubtful; see the notes after them.", "values": {"magnetic_order": "antiferromagnetic", "kind_of_order_is_decided_in_this_method": true, "net_moment_μB_per_formula_unit": 0.0, "site_moments_μB": {"La2": [0.16, -0.16, 0.07, -0.07], "Co": [1.19, -1.19, 1.14, -1.14]}, "list_of_orders": [{"order": "the ground state's order (spins opposed in none of the Co–Co pairs at 3.00 Å, half at 4.41 Å and all at 7.02 Å)", "energy_meV_per_magnetic_atom": -56}, {"order": "spins opposed in none of the Co–Co pairs at 3.00 Å, all at 4.41 Å and none at 7.02 Å", "energy_meV_per_magnetic_atom": -42}, {"order": "spins opposed in none of the Co–Co pairs at 3.00 Å, half at 4.41 Å and none at 7.02 Å", "energy_meV_per_magnetic_atom": -37}, {"order": "spins opposed in none of the Co–Co pairs at 3.00 Å, all at 4.41 Å and all at 7.02 Å", "energy_meV_per_magnetic_atom": -32}, {"order": "parallel spins on Co (0.8 μB on Co)", "energy_meV_per_magnetic_atom": 0}, {"order": "spins opposed in all of the Co–Co pairs at 3.00 Å, half at 4.41 Å and half at 7.02 Å (0.8 μB on Co)", "energy_meV_per_magnetic_atom": 4.4}]}, "structure": {"cell": {"a": 8.104, "c": 13.156}, "sites": [["La", "4c", 0, 0, 0], ["La", "16l", 0.1577, 0.6577, 0.1369], ["Co", "8h", 0.3675, 0.8675, 0], ["Zn", "4a", 0, 0, 0.25]], "relaxed_in": "r²SCAN", "starting_structure": "a calculated one from the Alexandria database"}, "ground_state": {"method": "r²SCAN", "program": "dft", "energy_above_hull_meV_per_atom": 77}, "notes_on_the_results": {"notes": ["By their coarse meshes of k-points, the list's energies can be several meV off.", "Spins are parallel out to 3.04 Å, and opposed in half of the Co–Co pairs at 4.48 Å and in all at 6.33 Å. The spins form alternating (110) layers, 1.5 to 2.7 Å apart.", "This is the lowest state found from 11 collinear starts. The list's distances and energies, per Co, are from rougher runs with fewer k-points, on the structure relaxed from parallel spins. With the two compared states relaxed and with the full k-points, this state lies 61 meV per Co below the state whose large Co spins are parallel. The list leaves out further states, from +2.1 up.", "In its magnetic order, a distortion strains the crystal by up to 0.4% and shifts atoms by up to 0.02 Å, which is averaged out in the structure that is given."]}}